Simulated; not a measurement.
{"step": "MoH(NH3)Cp2* → MoHCp2* + NH3*", "abbreviations": {"Cp": "cyclopentadienyl, C5H5"}, "face": "β-Mo₂N(001)", "about": "Part of a network of reactions for the thermal atomic layer deposition of Mo2N on itself. The slab was cut from the crystal at rev-vdW-DF2's lattice (a = 4.244, c = 7.987 Å), and is 10.3 Å thick, with its lowest 67% of atoms held and Mo and N outermost. In rev-vdW-DF2 it had the lowest surface energy of 12 endings with the film's own formula, of 8 low-index faces that aren't polar, each in its smallest cell. In rev-vdW-DF2's tests of this slab with Cl, CO and an adatom, a finer k-mesh than the energies' moved an energy of adsorption by up to 0.03 eV (1.3%), a wider cell (where the site was the same) by 0.01 eV (0.4%), and more held layers by 0.01 eV (0.6%), where the percentages are of those energies' mean size. In rev-vdW-DF2 3.5% of the bulk crystal's phonon modes are imaginary, down to 125i cm⁻¹, so it may distort, though this slab didn't. By that functional's static energies this ending would take up more N wherever the film is stable, so a lone fragment here binds to a face that would probably be partly covered. Vibrations are taken on a rigid slab, so by the reduced mass the stretch of a bond to one of its N, other than H's, can be a quarter or more too low. The film is taken to be this form of the crystal, though it may grow in another, or be amorphous.", "method": "Plane-wave PAW DFT in our DFT code. rev-vdW-DF2 made the structures and vibrations, from starts that learned potentials proposed, and r²SCAN+rVV10, optB88-vdW and RPBE are single points on those structures. optB88-vdW is close kin to rev-vdW-DF2, so their agreement shows little, and RPBE has no dispersion, so it binds large fragments too weakly. A star marks what is adsorbed. Each fragment is alone in its cell on a clean face, where a film that grows is crowded and rough. Energies are electronic, with no zero-point energy unless they say so. The slab is Mo108N54, with its lowest 108 atoms held, in a cell of 1.62 nm² by 27.5 Å, with a dipole correction. Its k-mesh is 2×2 shifted for structures and 2×2 shifted for energies, which are extrapolated from a Gaussian smearing of 0.2 eV. Each energy had a search for lower electronic states. rev-vdW-DF2's also tested for a magnet, and the other methods have spin only where it found one. Wavenumbers are with the slab held still, so by the reduced mass the stretch of a bond to one of its atoms is too low, by up to about half where that atom is much the lighter. Reactants and products are each at their lowest found, and apart, from runs that aren't among those timed here. Atoms count as bonded within 1.22 times the sum of their covalent radii plus 0.1 Å, and hollows of different stacking aren't told apart.", "search": "The learned potential PET-MAD began 18 scans and 40 guesses with the bonds half made, and refined the lowest, which it also tried at 24 other places. Another learned potential climbed from 32 copies of the lowest tops. DFT tried 3 of the lowest paths, and a lower one may exist. Moves between sites and conformers are taken to be faster than the step. One calculator jumped between all these structures, which is the likely cause of any warning on its trajectory's energy.", "known_errors": ["Against 15 barriers of small molecules on Ru, Rh, Ir and NiAl, derived from measurements (three are those of functionals that match molecular beams, one of them RPBE), the mean absolute error was 0.41 eV (46% of the mean size) in rev-vdW-DF2, 0.50 (55%) in r²SCAN+rVV10, 0.35 (39%) in optB88-vdW and 0.16 (18%) in RPBE. On average rev-vdW-DF2 put the 7 from the gas 0.56 eV (77%) too low, the 5 splittings on the surface 0.29 eV (31%) too low and the 3 recombinations 0.28 eV (22%) too high. In rev-vdW-DF2, 29 differences between them of over 0.2 eV (0.87 on average) were 58% off, and 86% had the right sign. So rev-vdW-DF2 missed our pass mark (0.2 eV and 25%, with differences under 50% off and 85% right in sign). RPBE met it. Trends between faces are barely tested. No measured case had a halogen, a precursor or a large ligand, or was on Mo or a silicide.", "In all 26 whole reactions that were checked against tabulated enthalpies (of metal halides, carbonyls and RuO₄), all four methods put the way from the gaseous precursor to the film too far uphill, by a mean 1.6 to 1.9 eV a molecule (47% to 57% of the mean size). Their spread doesn't show this error, and how it's shared among the steps is unknown.", "A random 162 steps were searched again on PET-MAD alone, about three times as hard and from another seed. In rev-vdW-DF2 its top was over 0.1 eV lower (about 14% of a typical barrier) in 24, and that much higher in 11. Only 10 of the lower ones were converged saddles that lead to the products, and those were at most 0.5 eV lower.", "As a test of the program alone, VASP made r²SCAN+rVV10 single points on the same structures for 1099 steps of smaller fragments without spin. Its barriers differed from our DFT code's by a mean 0.004 eV (0.6% of their mean size), and by at most 0.03."], "outcome": "The top is a saddle that was converged on DFT's forces, with a negative curvature along its mode. DFT relaxations from its two sides gave the structures before and after it. Those could stop at 0.05 eV/Å, so either may be a shelf and no true minimum.", "top_above_the_reactants_eV": {"rev-vdW-DF2": 0.61, "r²SCAN+rVV10": 0.62, "optB88-vdW": 0.59, "RPBE": 0.45, "range": "0.17 eV, 30% of their mean size (0.03 eV without RPBE)"}, "reaction_energy_eV": {"rev-vdW-DF2": -0.6, "r²SCAN+rVV10": -0.51, "optB88-vdW": -0.67, "RPBE": -0.95, "range": "0.44 eV, 64% of their mean size (0.16 eV without RPBE)", "signs": "agree"}, "rates": {"about": "By transition-state theory, at kT/h over the highest in free energy of the top and the two sides, with no tunnelling, diffusion or count of equivalent paths. Where two fragments meet, a constant is per site, and is to be multiplied by both coverages. The adsorbate's atoms vibrate harmonically on a rigid slab, with imaginary modes and those under 50 cm⁻¹ raised to that, which understates the entropy of what is loosely bound.", "°C": [200, 300, 400], "forward": {"rev-vdW-DF2_zero_point_change_to_the_top_eV": -0.09, "rev-vdW-DF2_prefactor_over_the_top_at_300_°C_per_s": "3.0e+13", "log10_rate_constant_per_s": {"rev-vdW-DF2": [7.8, 8.9, 9.6], "r²SCAN+rVV10": [7.7, 8.8, 9.5], "optB88-vdW": [8.0, 9.1, 9.8], "RPBE": [9.5, 10.3, 10.8], "range": [1.8, 1.5, 1.3], "range_without_RPBE": [0.3, 0.3, 0.3]}}, "backward": {"rev-vdW-DF2_zero_point_change_to_the_top_eV": -0.18, "rev-vdW-DF2_prefactor_over_the_top_at_300_°C_per_s": "2.0e+12", "log10_rate_constant_per_s": {"rev-vdW-DF2": [1.2, 3.2, 4.6], "r²SCAN+rVV10": [2.0, 3.9, 5.2], "optB88-vdW": [0.7, 2.8, 4.3], "RPBE": [-0.9, 1.5, 3.2], "range": [2.9, 2.4, 2.0], "range_without_RPBE": [1.3, 1.1, 0.9]}}}, "in_rev-vdW-DF2": {"apart": {"MoH(NH3)Cp2*": "Mo to 4 Mo and 1 N; C to 2 Mo (×4); H to 1 Mo (×2); C to 1 Mo (×5)", "MoHCp2*": "Mo to 4 Mo; C to 1 Mo (×5); C to 2 Mo; H to 1 Mo", "NH3*": "N to 1 Mo"}, "along_the_path": {"before": {"eV_against_the_top_on_the_structures_mesh": -0.61, "parting_Mo1–N23_Å": 2.31, "bonded": "Mo to 4 Mo and 1 N; C to 2 Mo (×4); H to 1 Mo (×2); C to 1 Mo (×5)"}, "top": {"eV_against_the_top_on_the_structures_mesh": 0.0, "parting_Mo1–N23_Å": 3.46, "bonded": "Mo to 4 Mo and 1 N; C to 2 Mo (×4); H to 1 Mo (×3); C to 1 Mo (×5)"}, "after": {"eV_against_the_top_on_the_structures_mesh": -1.08, "parting_Mo1–N23_Å": 4.56, "bonded": "Mo to 4 Mo and 1 N; C to 2 Mo (×4); H to 1 Mo (×3); C to 1 Mo (×5); N to 1 Mo"}}, "at_the_top": {"bonds_to_the_slab_Å": {"Mo1–N(s)": [1.99], "Mo1–Mo(s)": [2.55, 2.66, 3.07, 3.08], "C2–Mo(s)": [2.3, 2.31], "H3–Mo(s)": [2.08], "C4–Mo(s)": [2.42], "C8–Mo(s)": [2.42], "C10–Mo(s)": [2.24, 2.43], "H11–Mo(s)": [2.17], "C12–Mo(s)": [2.47], "C14–Mo(s)": [2.3], "C16–Mo(s)": [2.19], "C18–Mo(s)": [2.47, 2.5], "C20–Mo(s)": [2.56, 2.61], "H22–Mo(s)": [1.91]}, "own_bonds_Å": {"C2–H3": 1.15, "Mo1–C4": 2.66, "C2–C4": 1.48, "Mo1–C6": 2.14, "C4–C6": 1.47, "Mo1–C8": 2.58, "C6–C8": 1.48, "C2–C10": 1.49, "C8–C10": 1.49, "C12–C14": 1.48, "Mo1–C16": 2.48, "C14–C16": 1.52, "Mo1–H17": 2.17, "C16–H17": 1.14, "C16–C18": 1.5, "C12–C20": 1.46, "C18–C20": 1.49, "Mo1–H22": 1.84}, "bader_charge_e": -1.66, "bader_charges_e": {"Mo1": 1.05, "C2": -0.29, "C4": -0.22, "C6": -0.23, "C8": -0.26, "C10": -0.28, "C12": -0.2, "C14": -0.2, "C16": -0.29, "C18": -0.24, "C20": -0.22, "N23": -1.03}, "work_function_eV": {"clean": 4.16, "with_it": 3.64}, "d_band_centre_of_the_bonded_atoms_when_clean_eV": -0.3, "largest_move_of_a_slab_atom_Å": 0.5, "wavenumbers_cm-1": "78i 74 79 104 120 124 156 166 174 197 207 221 231 240 251 270 290 307 318 374 395 514 549 555 559 574 673 692 711 717 727 738 738 787 808 837 841 856 872 881 907 922 932 954 962 986 996 1001 1005 1018 1078 1111 1119 1135 1187 1194 1222 1224 1240 1268 1288 1291 1396 1586 1602 2431 2494 2570 3020 3022 3052 3062 3076 3087 3098 3297 3422 3468", "structure_Å": "Mo1 0.00 0.00 1.59; C2 1.90 3.00 1.47; H3 2.18 4.06 1.79; C4 0.72 2.49 2.19; H5 -0.03 3.17 2.60; C6 1.10 1.27 2.92; H7 0.90 1.14 3.99; C8 2.35 0.80 2.29; H9 2.98 0.07 2.80; C10 2.93 1.93 1.52; H11 3.99 2.22 1.82; C12 -4.84 -0.37 1.87; H13 -5.71 -0.81 2.38; C14 -3.54 -1.07 1.83; H15 -3.43 -1.98 2.43; C16 -2.46 -0.01 1.92; H17 -1.77 -0.09 2.83; C18 -3.16 1.31 1.78; H19 -2.76 2.19 2.30; C20 -4.63 1.07 1.82; H21 -5.30 1.76 2.34; H22 -0.21 -1.83 1.53; N23 1.81 -2.42 3.28; H24 1.13 -3.17 3.19; H25 2.59 -2.78 3.84; H26 2.17 -2.23 2.34; Mo(s) 0.32 -1.84 -0.30; Mo(s) 0.42 2.45 -0.21; N(s) 0.39 0.35 -0.33; Mo(s) -1.82 0.43 -0.13; Mo(s) 2.54 0.42 -0.09; Mo(s) 2.39 4.47 -0.24; Mo(s) 4.49 2.41 -0.29; Mo(s) -6.00 0.30 -0.21; Mo(s) -3.89 -1.78 -0.32; Mo(s) -3.91 2.36 -0.32"}}, "notes": ["Whatever has over nine atoms other than H is in a wider cell than the rest. Each energy is taken against its own cell's clean slab."], "doubts": ["Some of these results are doubtful; see the notes after them."], "notes_on_the_results": {"doubts": ["MoH(NH3)Cp2* has a ring that lies on the slab, and holds its Mo by only one carbon, so it's well on the way to splitting.", "MoHCp2* has a ring that lies on the slab, and holds its Mo by only one carbon, so it's well on the way to splitting.", "NH3* had the program's warning on its electronic state: density in vacuum."]}, "run_times": ["a search for a fragment's poses with the learned potential PET-MAD (188 atoms): 2,244 s on 16 vCPUs (Intel Xeon).", "a search for a step's saddles with the learned potential PET-MAD (188 atoms): 4,761 s on 16 vCPUs (Intel Xeon).", "rev-vdW-DF2 search for a saddle and its ends in our DFT code, with the learned potential PET-MAD choosing the steps, 2 runs (188 atoms): 2,982 to 4,428 s each on 16 vCPUs (AMD EPYC).", "rev-vdW-DF2 relaxation of a slab in our DFT code (162 atoms): 446 s on 16 vCPUs (Intel Xeon).", "rev-vdW-DF2 single point on a slab in our DFT code, with a search for lower electronic states, 3 runs (162 to 188 atoms): 73 to 807 s each on 16 vCPUs (AMD EPYC, Intel Xeon).", "r²SCAN+rVV10 single point on a slab in our DFT code, with a search for lower electronic states, 2 runs (162 to 188 atoms): 229 to 862 s each on 16 vCPUs (AMD EPYC, Intel Xeon).", "optB88-vdW single point on a slab in our DFT code, with a search for lower electronic states, 2 runs (162 to 188 atoms): 88 to 174 s each on 16 vCPUs (Intel Xeon).", "RPBE single point on a slab in our DFT code, with a search for lower electronic states, 2 runs (162 to 188 atoms): 68 to 192 s each on 16 vCPUs (AMD EPYC, Intel Xeon).", "searches for saddles and their ends with a learned potential, and not DFT (188 atoms): 55 s on one shared H100.", "rev-vdW-DF2 force constants of an adsorbate by finite differences in our DFT code, 5 runs (188 atoms): 1,372 to 7,441 s each on 16 vCPUs (AMD EPYC, Intel Xeon)."]}